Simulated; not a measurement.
{"formula": "La2Ru3B5", "space_group": "C2", "property": "Mössbauer parameters", "of": {"nucleus": "99Ru"}, "method": {"name": "r²SCAN", "program": "dft", "known_error": "In our tests its isomer shifts missed 11 measured ones by 0.06 mm/s on average, of a range of 1.9."}, "notes": ["The parameters are for atoms at rest. Velocities are for the γ ray of 89.4 keV. The coupling is eQVzz, for the excited level's tabulated quadrupole moment Q of +231 mb (Stone, IAEA, INDC(NDS)-0833, 2021). A site's number counts its element's sites in the structure's order.", "The isomer shift is against Ru metal, from the density at the nucleus by a straight line that is fitted to the measured shifts of 11 sites. Four of those are complex ions, which we calculated in salts of our own choice. We haven't compared this nucleus's calculated couplings with measured ones."], "structure": {"cell": {"a": 10.798, "b": 4.078, "c": 8.128, "beta": 126.13}, "sites": [["La", "4c", 0.1737, 0, 0.7629], ["Ru", "2a", 0, 0.2079, 0], ["Ru", "4c", 0.1316, 0.4874, 0.4072], ["B", "2b", 0, 0.4901, 0.5], ["B", "4c", 0.0215, 0.7201, 0.1184], ["B", "4c", 0.1407, 0.9986, 0.3152]], "relaxed_in": "r²SCAN", "starting_structure": "a calculated one from the Alexandria database"}, "values": {"sites": {"Ru1": {"isomer_shift_mm_per_s": -0.16, "quadrupole_coupling_mm_per_s": 0.64, "Vzz_1e21_V_per_m2": 8.31, "asymmetry": 0.76, "Vzz_axis": "along a"}, "Ru2": {"isomer_shift_mm_per_s": 0.01, "quadrupole_coupling_mm_per_s": -0.34, "Vzz_1e21_V_per_m2": -4.34, "asymmetry": 0.47, "Vzz_axis": "at 47° to its shortest bond (to B)"}}, "mean_isomer_shift_mm_per_s": -0.05}, "ground_state": {"method": "r²SCAN", "program": "dft", "energy_above_hull_meV_per_atom": 42, "magnetic_order": "none"}, "notes_on_the_results": {"notes": ["By Löwdin's projections, Ru1's d orbitals hold 7.19 electrons, and dxy + dx²−y² − (dxz + dyz)/2 − dz² is −0.52, with z along the axis of Vzz; Ru2's d orbitals hold 7.12 electrons, and dxy + dx²−y² − (dxz + dyz)/2 − dz² is +0.03, with z along the axis of Vzz. These counts move charge from anions to cations, so they compare only between sites with like neighbours, and to about 0.03 electron. A positive imbalance makes Vzz more positive, but uneven p orbitals, which aren't counted, often outweigh it."]}, "run_times": {"this_property": ["r²SCAN single point with electric field gradients, 2 runs (10 atoms): 21 s (1,344 k-points) and 40 s (3,000 k-points) on 16 vCPUs (AMD EPYC).", "r²SCAN single point (10 atoms, 576 k-points): 14 s on 16 vCPUs (AMD EPYC).", "Together these used 20 vCPU-minutes."]}}